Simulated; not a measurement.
{"formula": "LiLaOTe", "space_group": "P4/nmm", "property": "refractive index and optical absorption", "method": {"name": "r²SCAN by independent particles, moved to HSE06's gap, without excitons, local fields, phonons or spin–orbit coupling", "program": "dft", "known_error": "In our tests on 54 crystals with direct gaps over 1.2 eV, it missed the refractive index measured below the gap by 3% on average, while Abbe numbers were about a quarter too high, and absorption near the edge was often only half the measured."}, "notes": ["If p, d or f levels of Te form a band edge, spin–orbit coupling mixes them, which can brighten a weak or forbidden transition, though not one that parity forbids, and can shrink the spread between polarisations. r²SCAN misplaces the f levels of La, so the transitions from or to them are unreliable.", "The onsets share the error of HSE06's gap. In our tests on 150 semiconductors to which it gave 1 to 4 eV, HSE06 missed the measured gap by 0.3 eV on average, and was up to about 1 eV too narrow in ionic ones.", "The remaining notes are on the crystal's structure and ground state.", "The gap in r²SCAN is typically 20 to 30% too narrow, by our tests.", "With spin–orbit coupling a gap in r²SCAN is usually too narrow, so it needn't be nearer the real one than the gap without."], "caution": "Some of these results are doubtful; see the notes after them.", "structure": {"origin_choice": 2, "cell": {"a": 4.231, "c": 9.688}, "sites": [["Li", "2a", 0.75, 0.25, 0], ["La", "2c", 0.25, 0.25, 0.381], ["O", "2b", 0.75, 0.25, 0.5], ["Te", "2c", 0.25, 0.25, 0.8188]], "relaxed_in": "r²SCAN", "starting_structure": "a calculated one from the Alexandria database"}, "values": {"refractive_index_at_long_wavelengths": 2.39, "electronic_permittivity": 5.73, "refractive_index_at_589_nm": 2.54, "refractive_index_at_589_nm_by_polarisation": {"across c": 2.57, "along c": 2.48}, "birefringence_at_long_wavelengths": 0.065, "birefringence_at_589_nm": 0.084, "abbe_number": 13, "onset_of_direct_absorption_at_1_per_μm_eV": 3.34, "onset_above_band_gap_eV": 0.39, "onset_of_direct_absorption_at_10_per_μm_eV": 3.82, "direct_absorption_at_589_nm_per_μm": 0, "efficiency_of_an_ideal_solar_cell_0.5_μm_thick_by_direct_absorption_percent": 1.8}, "ground_state": {"method": "r²SCAN", "program": "dft", "energy_above_hull_meV_per_atom": 0, "magnetic_order": "none"}, "notes_on_the_results": {"notes": ["Every transition is moved up by 0.27 eV, which makes the least direct gap 3.12 eV, as in HSE06. The band gap in HSE06 is 2.94 eV, and without phonons nothing is absorbed between the two.", "The transition across r²SCAN's least direct gap, at Γ, is forbidden or nearly so: its Kane energy 2|p|²/m is under 0.01 eV. The first transition at that point whose mean Kane energy is 1 eV or more lies 0.54 eV higher.", "Some polarisation reaches 1 per μm at 3.32 eV, and at 3.74 eV all of them do, a spread of 0.42 eV. By axis, it is first reached at 3.32 eV across c and 3.74 eV along c.", "Up to 10 eV, the mean ε₂, smoothed by 0.1 eV, has peaks of 9.8 at 4.8 eV and 10 at 6.5 eV.", "Sunlight (AM1.5G) offers 2.2 mA/cm² above the band gap of 2.94 eV, of which a film 500 nm thick on a mirror, with no reflection at its front, absorbs 0.7 by direct transitions. With only the radiative loss of a perfect absorber with that gap, a film's efficiency would be 1.8%.", "Spin–orbit coupling, which is left out, narrows the least direct gap by 0.29 eV, and may move the onsets by as much."]}, "run_times": {"this_property": ["HSE06 single point with band energies (8 atoms, 64 k-points, bands at 2 k-points): 8 s on 16 vCPUs (AMD EPYC).", "r²SCAN single point with independent-particle optics (8 atoms, 100 k-points, 50-point k-mesh for the optics, 94 bands, k·p interpolation between the k-points): 34 s on 4 vCPUs (AMD EPYC).", "r²SCAN single point with independent-particle optics (8 atoms, 100 k-points, 1 k-point for the optics, 40 empty bands): 6 s on 4 vCPUs (AMD EPYC).", "Together these used 4.8 vCPU-minutes."]}}